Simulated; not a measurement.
{"formula": "Ta2NbWCo2", "space_group": "Fmm2", "property": "orbital make-up of the electronic states", "method": {"name": "r²SCAN, with Löwdin's projections of the states", "program": "our DFT code", "known_error": "In our tests on 61 crystals, our DFT code and VASP agreed within 0.05 eV on a centre and 1 point on a share nine times in ten, but another choice of orbitals often changes a share by 10 to 60% of itself, and typically moves a centre by 0.1 eV, or by 0.3 for an early metal's d and 0.7 for a metal's p."}, "notes": ["Our DFT code projects the states on free atoms' orbitals, made orthogonal by Löwdin's method, and our own script averages over energy, so counts and shares are approximate.", "A shell's centre is the mean energy of the middle 80% of its filled states, over all its element's atoms, and its marks are the means around their 10% and 90% points. Its count includes its share of the bonds, so a formally empty shell has one too.", "Energies are from the Fermi level, and states are counted down to −12 eV, or −17 for Ta 5d, Nb 4d and W 5d. A shell may have gaps between its marks, so its centre is a mean and needn't be a level. Weight in a distant band can pull a mark far out, and the centre too.", "Densities of states are of both spins, and are converged to about 5%, except beside narrow peaks and in dips. Those at the Fermi level are averaged over about 0.1 eV, so beside a steep edge they take in its tail.", "The rest of the states lies in shells that aren't named, such as most elements' outer s, or in no orbital, as between the atoms. Most metals' empty p shells aren't projected on, so their neighbours' counts and shares take in part of that weight.", "These states are calculated without spin–orbit coupling, which would split Ta 5d and W 5d.", "The remaining notes are on the crystal's structure and ground state.", "r²SCAN puts the magnetic metals Cr, Fe and Co too low in energy beside many of their compounds, so one that has been made can seem unstable, most of all where that element is among its competing phases."], "values": {"filled_shells": {"Ta 5d": {"electrons_per_atom": 4.0, "centre_eV": -2.4, "lower_mark_eV": -4.6, "upper_mark_eV": -0.5}, "Nb 4d": {"electrons_per_atom": 4.3, "centre_eV": -2.4, "lower_mark_eV": -4.7, "upper_mark_eV": -0.5}, "W 5d": {"electrons_per_atom": 5.0, "centre_eV": -2.41, "lower_mark_eV": -4.5, "upper_mark_eV": -0.6}, "Co 3d": {"electrons_per_atom": 7.8, "centre_eV": -2.29, "lower_mark_eV": -3.9, "upper_mark_eV": -0.8}}, "states_at_the_fermi_level_per_eV_per_atom": 0.79, "mean_states_per_eV_per_atom_in_ranges_from_the_fermi_level": {"−1.5 to 0 eV": 1.2, "−0.3 to 0 eV": 0.76, "0 to 0.3 eV": 0.9, "0 to 1.5 eV": 0.83}, "shares_at_the_fermi_level_percent": {"Ta 5d": 31, "Co 3d": 21, "Nb 4d": 15, "W 5d": 15, "the rest": 17}, "states_at_the_fermi_level_per_eV_per_atom_of_its_element": {"Ta 5d": 0.74, "Nb 4d": 0.72, "W 5d": 0.72, "Co 3d": 0.5}}, "structure": {"cell": {"a": 4.911, "b": 8.613, "c": 8.491}, "sites": [["Ta", "8c", 0, 0.1611, 0], ["Nb", "4a", 0, 0, 0.3416], ["W", "4a", 0, 0, 0.6612], ["Co", "8b", 0.25, 0.25, 0.2495]], "relaxed_in": "r²SCAN", "starting_structure": "a calculated one, made by putting other elements into a structure from the Materials Project or the Crystallography Open Database and relaxing it with the learned potential PET-OMat"}, "ground_state": {"method": "r²SCAN", "program": "our DFT code", "energy_above_hull_meV_per_atom": 74, "magnetic_order": "none"}, "notes_on_the_results": {"notes": ["Within 1.5 eV of the Fermi level the density of states, per eV and atom and averaged over about 0.1 eV, is highest (1.73) at −0.95 eV. Within 1.5 eV of the Fermi level it is lowest (0.69) at +0.70 eV."]}, "run_times": {"this_property": ["Our DFT code, r²SCAN single point with density of states (6 atoms, 9×9×9 k-mesh, 17×17×17 k-mesh for the density of states): 35 s on 16 vCPUs (Intel Xeon)."]}}